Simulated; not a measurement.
{"formula": "BiTaO4", "space_group": "Pnna", "property": "relaxed structure and ground state", "method": {"name": "r²SCAN", "program": "VASP 6.6.1", "in_general": "The crystal is relaxed with density functional theory in VASP, a plane-wave PAW code, using r²SCAN, a meta-GGA functional, with spin. DFT starts from a learned potential's guess (PET-MAD or PET-OMat) where that lies near the starting structure, and from the starting structure too where the guess goes far. A few collinear magnetic orders are tried wherever a moment survives, and the relaxation keeps the starting symmetry unless such an order lowers it. All this is at 0 K, for perfectly ordered crystals, without zero-point energy, spin–orbit coupling, a Hubbard U or long-range dispersion forces. VASP gives the energies, forces and stresses, and our own optimiser moves the atoms and the cell, with the stress corrected for the finite cutoff.", "caveats": ["Spin–orbit coupling, which is left out, may narrow this gap. In our tests on 266 insulators with bismuth, pooled over methods from PBE and r²SCAN to hybrids and G₀W₀, it took 0.45 eV off the gap in the median, and up to 1.7."]}, "structure": {"cell": {"a": 5.658, "b": 11.807, "c": 4.985}, "sites": [["Bi", "4c", 0.25, 0, 0.2214], ["Ta", "4d", 0.635, 0.25, 0.25], ["O", "8e", 0.0851, 0.0977, 0.9122], ["O", "8e", 0.1432, 0.6958, 0.006]], "relaxed_in": "r²SCAN", "starting_structure": "a measured one from the Crystallography Open Database", "before_relaxation": {"space_group": "Pnna", "cell": {"a": 5.638, "b": 11.773, "c": 4.961}, "sites": [["Bi", "4c", 0.25, 0, 0.2208], ["Ta", "4d", 0.6371, 0.25, 0.25], ["O", "8e", 0.081, 0.093, 0.906], ["O", "8e", 0.136, 0.697, 0.037]]}}, "values": {"volume_Å3_per_atom": 13.87, "density_g_per_cm3": 9.05, "formation_energy_eV_per_atom": -2.429, "cohesive_energy_eV_per_atom": 5.99, "band_gap_eV": 3.51, "least_direct_gap_eV": 3.54, "magnetic_order": "none"}, "measured": ["Measured at an unlisted temperature: a = 5.638 Å, b = 11.773 Å and c = 4.961 Å (Lee et al., Journal of Solid State Chemistry 174, 310, 2003; COD 1532721). The relaxed volume is 1.1% larger. In the measured cell, the relaxed fractional coordinates put every atom within 0.16 Å of its measured place."], "notes_on_the_results": {"notes": ["Relaxed BiTaO₄: space group Pnna, 24 atoms in the primitive cell, 13.87 Å³ per atom, 9.05 g/cm³", "Neighbours: Bi has 6 O (2 at 2.14, 2 at 2.32 and 2 at 2.75 Å). Ta has 6 O (2 at 1.90, 2 at 1.99 and 2 at 2.09 Å) [TaO₆ octahedron, angles 82 to 97°]. O1 has 1 Ta at 1.99 Å and 2 Bi at 2.14 and 2.32 Å. O2 has 2 Ta at 1.90 and 2.09 Å (142° apart) and 1 Bi at 2.75 Å. The shortest Bi–Bi distance is 3.59 Å, Bi–Ta 3.67 Å and Ta–Ta 3.77 Å.", "DFT ends in this structure both from the starting structure and from a learned potential's guess.", "Formation energy: −2.429 eV per atom, from rhombohedral Bi (space group R-3m), bcc Ta (space group Im-3m) and O₂ molecules.", "Magnetism: no moments survive from a start with parallel spins.", "Band gap (r²SCAN): 3.51 eV, indirect, from Γ to a point near k = (0.19, 0, 0). At their nearest, the two edges' k-points lie 0.21 Å⁻¹ apart. The least direct gap is 3.54 eV, at Γ. Spin–orbit coupling, which is left out, may narrow this gap. In our tests on 266 insulators with bismuth, pooled over methods from PBE and r²SCAN to hybrids and G₀W₀, it took 0.45 eV off the gap in the median, and up to 1.7. Here k is in the reciprocal axes of the conventional cell."]}, "run_times": {"this_calculation": ["VASP, r²SCAN single point, 2 runs (24 atoms, 18 k-points, spin-polarised, light settings): 10 min each on 4 vCPUs (AMD EPYC).", "VASP, r²SCAN single point (24 atoms, 60 k-points): 2.8 min on 16 vCPUs (Intel Xeon).", "The learned potential PET-OMat, finite-difference Hessian to precondition DFT's relaxation, 2 runs (24 atoms): 11 s each on 4 vCPUs (AMD EPYC).", "VASP, r²SCAN relaxation, 2 runs (24 atoms): 4.5 min (18 k-points, 3 steps) and 8.6 min (12 k-points, 7 steps) on 16 vCPUs (Intel Xeon).", "VASP, r²SCAN single point with band energies (24 atoms, 24 k-points, bands at 81 k-points): 7.8 min on 16 vCPUs (Intel Xeon).", "Together these used 7.7 vCPU-hours."]}}